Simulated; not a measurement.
{"formula": "YbTl", "space_group": "Pm-3m", "property": "relaxed structure and formation energy", "method": {"name": "r²SCAN", "program": "our DFT code", "known_error": "On alloys and other crystals with few anions or none in our tests, it missed measured formation enthalpies by 0.05 eV per atom and volumes by 1.5% on average."}, "notes": ["A learned potential took the relaxation's first steps, and DFT finished it. No distortion of lower symmetry was looked for, except any that an order of spins or orbitals brings, so the crystal may be unstable against one.", "The values with spin–orbit coupling rest on a further run, with no atom moved. All the others leave it out. In our tests on six compounds, our DFT code and VASP differed by 0.01 eV per atom on average in the coupling's effect on the formation energy.", "The hull is built from a list of measured and predicted phases of these elements, in the same method. Most of those were relaxed by a learned potential and then loosely by DFT, which in a few left the potential's cell as it was.", "Without spin–orbit coupling, which lowers free atoms of Tl, Pb, Bi and Po, the cohesive energy is too high.", "The states at the Fermi level are averaged over about 0.1 eV.", "The formation energy is relative to fcc Yb and hcp Tl.", "Our list of phases has no other structure of this formula, so none was compared.", "r²SCAN binds trivalent Yb too weakly, by about 0.6 eV for each Yb atom beyond its usual error, and divalent YbCl₂ by 0.4, in our tests against measurement. It also puts Yb's filled 4f levels too high, which narrows the gap of a compound of divalent Yb or closes it."], "caution": "Some of these results are doubtful; see the notes after them.", "structure": {"cell": {"a": 3.8}, "sites": [["Yb", "1a", 0, 0, 0], ["Tl", "1b", 0.5, 0.5, 0.5]], "relaxed_in": "r²SCAN", "before_relaxation": {"source": "a measured one from the Crystallography Open Database", "space_group": "Pm-3m", "cell": {"a": 3.826}, "sites": [["Yb", "1a", 0, 0, 0], ["Tl", "1b", 0.5, 0.5, 0.5]]}}, "values": {"formation_energy_eV_per_atom": -0.535, "energy_above_hull_meV_per_atom": 0, "cohesive_energy_eV_per_atom": 2.59, "band_gap_eV": 0.0, "states_at_fermi_level_per_eV_per_atom": 0.71, "unenhanced_sommerfeld_coefficient_mJ_per_K2_per_mol_of_atoms": 1.67, "density_g_per_cm3": 11.43, "volume_Å3_per_atom": 27.43, "magnetic_order": "none", "formation_energy_with_spin_orbit_eV_per_atom": -0.587, "band_gap_with_spin_orbit_eV": 0.0, "states_at_fermi_level_with_spin_orbit_per_eV_per_atom": 1.44, "dimensions_of_bonding": 3, "is_polar": false, "nearest_neighbours_Å": {"Yb–Tl": 3.29}, "neighbours": {"Yb": "8 Tl at 3.29 Å and 6 Yb at 3.80 Å", "Tl": "8 Yb at 3.29 Å and 6 Tl at 3.80 Å"}, "lowest_mixture_of_other_formulas": [{"formula": "Yb3Tl5", "space_group": "Cmcm", "share_of_atoms": 0.571, "formation_energy_eV_per_atom": -0.404, "structure_is_by_analogy": true}, {"formula": "Yb2Tl", "space_group": "Pnma", "share_of_atoms": 0.429, "formation_energy_eV_per_atom": -0.437, "structure_is_from": "the Materials Project"}], "energy_above_that_mixture_meV_per_atom": -117}, "measured": ["Measured at an unlisted temperature: a = 3.826 Å (Iandelli and Palenzona, Journal of the Less-Common Metals 9, 1, 1965; COD 1527557). The relaxed volume is 2.0% smaller.", "Measured: volume 28.00 Å³/atom (diffraction)."], "notes_on_the_results": {"notes": ["The relaxed crystal is itself among the listed phases, one from the Materials Project, and the Materials Project or the COD lists a sample in its space group.", "No lower state came from starting with parallel or opposed spins.", "Spin–orbit coupling's change in the states at the Fermi level is so large that it may come from a sharp peak in the density of states, and is then unreliable."]}, "run_times": {"relaxation_and_ground_state": ["Our DFT code, r²SCAN single point, 9 runs: from 3 s (2 atoms, 11×11×11 k-mesh, light settings) to 20 s (4 atoms, 512 k-points, spin-polarised, light settings) on 4 vCPUs (AMD EPYC), summing to 89 s.", "Our DFT code, r²SCAN relaxation, 2 runs (2 atoms): 14 s (4,000 k-points, 3 steps) and 16 s (1,458 k-points, 5 steps) on 4 vCPUs (AMD EPYC).", "Our DFT code, r²SCAN single point with band energies (2 atoms, 864 k-points, bands at 140 k-points): 4 s on 4 vCPUs (AMD EPYC).", "Our DFT code, r²SCAN single point with density of states (2 atoms, 2,916 k-points): 7 s on 4 vCPUs (AMD EPYC).", "Our DFT code, r²SCAN+SOC single point with density of states (2 atoms, 2,916 k-points): 37 s on 4 vCPUs (AMD EPYC).", "Together these used 11 vCPU-minutes."]}}